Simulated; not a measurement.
{"material": "HfSeS on WS₂", "family": "stacked monolayers of transition-metal dichalcogenides", "design": {"first": "WS2", "second": "HfSeS"}, "what": "The band offsets of one monolayer on another. The barrier for an electron is the second sheet's conduction edge less the first's, and for a hole the first's valence edge less the second's. Where a sheet's two faces are of different elements, the one named last faces the other sheet. A polar sheet's free structure may be given either way up. No sheet's stability was tested. Structures are Cartesian, in Å.", "method": "Each free sheet is relaxed in r²SCAN+rVV10 within its structure type, after a rough relaxation in PBEsol. Its band edges against the vacuum are HSE06's, with r²SCAN's shift by spin–orbit coupling. A slightly strained common cell, relaxed in r²SCAN+rVV10, adds the dipole that joining makes. It stands for a twisted or incommensurate stack, on which the spacing and binding depend. The sheets' mixing of states and screening of each other are left out, as are excitons, and an alloy is one ordered cell. All is in VASP, without spin polarisation.", "check_against_measurements": {"summary": "Five measured barriers for electrons, all between dichalcogenides of Mo, W or Pt, were missed by 0.07 eV on average, and the difference between two that share a sheet by 0.13 eV, against 0.29 for predicting no change. Three are differences of excitons' energies that neglect their binding, so are probably too small (Baranowski 2017, Catanzaro 2023, Zhao 2024), one is converted from a valence offset (Li 2021, with Goryca 2019's gaps), and the only one from tunnelling spectra was missed by 0.26 eV (Zhang 2025). No polar sheet, no sheet of Zr, Hf or Pd, and no gap or binding energy was checked.", "properties": {"barrier for electrons": {"bar": "missed, with only five measured junctions and four independent changes, where it asks for six of each (their error in a change was 0.13 eV, against 0.29 for predicting none)", "least_change_taken_as_resolved": "0.3 eV"}}, "failed": {"barrier for holes": "an error in a change of 1.12 eV, against a bar of 0.35 and 1.07 for predicting no change, mostly through three doubtful measurements among nine"}}, "caution": "Some of these results are doubtful; see the notes after them.", "first": {"name": "WS2", "formula": "WS2", "structure_type": "trigonal prisms, like MoS₂", "edges_against_the_facing_vacuum_eV": {"r2SCAN": {"valence": -5.894, "conduction": -3.929}, "HSE06": {"valence": -6.093, "conduction": -3.777}, "HSE06_with_spin_orbit_shift": {"valence": -5.878, "conduction": -3.834}}, "edges_in_this_cell's_zone": ["K", "K"], "gap_eV": 2.044, "least_direct_gap_eV": 2.044, "vacuum_rise_from_far_to_facing_side_eV": -0.0, "before_relaxing": {"symbols": ["S", "W", "S"], "cell": [[3.1702, 0.0, 0.0], [-1.5851, 2.745474, 0.0], [0.0, 0.0, 17.166287]], "positions": [[0.0, 1.830316, 7.0], [0.0, 0.0, 8.583144], [0.0, 1.830316, 10.166287]]}, "relaxed": {"symbols": ["S", "W", "S"], "cell": [[3.173337, 0.0, 0.0], [-1.586668, 2.74819, 0.0], [0.0, 0.0, 17.126216]], "positions": [[-0.0, 1.832127, 7.0], [-0.0, 0.0, 8.563108], [-0.0, 1.832127, 10.126216]]}}, "second": {"name": "HfSeS", "formula": "HfSeS", "structure_type": "octahedra, like CdI₂", "edges_against_the_facing_vacuum_eV": {"r2SCAN": {"valence": -6.076, "conduction": -4.917}, "HSE06": {"valence": -6.325, "conduction": -4.769}, "HSE06_with_spin_orbit_shift": {"valence": -6.178, "conduction": -4.767}}, "edges_in_this_cell's_zone": ["Γ", "M"], "gap_eV": 1.411, "least_direct_gap_eV": 2.289, "vacuum_rise_from_far_to_facing_side_eV": -0.069, "before_relaxing": {"symbols": ["S", "Hf", "Se"], "cell": [[3.6465, 0.0, 0.0], [-1.82325, 3.157962, 0.0], [0.0, 0.0, 17.129279]], "positions": [[-0.0, 2.105308, 7.0], [0.0, 0.0, 8.438812], [1.82325, 1.052654, 10.129279]]}, "relaxed": {"symbols": ["S", "Hf", "Se"], "cell": [[3.689182, 0.0, 0.0], [-1.844591, 3.194925, 0.0], [0.0, 0.0, 16.992775]], "positions": [[-0.0, 2.12995, 7.0], [-0.0, 0.0, 8.385896], [1.844591, 1.064975, 9.992775]]}}, "alignment": "type II, with electrons in HfSeS and holes in WS₂, 1.13 eV apart", "barriers_from_first_into_second_eV": {"electron": -0.915, "hole": 0.282}, "stack": {"principal_strains": [[0.0034, 0.0034], [-0.0034, -0.0034]], "spacing_A": 3.357, "rigid_binding_meV_per_A2": 15.7, "rise_of_second_sheet_by_the_dipole_eV": 0.018, "before_relaxing": {"symbols": ["S", "W", "S", "S", "W", "S", "S", "W", "S", "S", "W", "S", "S", "Hf", "Se", "S", "Hf", "Se", "S", "Hf", "Se"], "cell": [[6.368299, 0.0, 0.0], [-3.184149, 5.515108, 0.0], [0.0, 0.0, 23.520991]], "positions": [[-0.0, 1.83837, 7.0], [0.0, 0.0, 8.563108], [-0.0, 1.83837, 10.126216], [-1.592074, 4.595924, 7.0], [-1.592074, 2.757554, 8.563108], [-1.592074, 4.595924, 10.126216], [3.184149, 1.83837, 7.0], [3.184149, 0.0, 8.563108], [3.184149, 1.83837, 10.126216], [1.592075, 4.595924, 7.0], [1.592075, 2.757554, 8.563108], [1.592075, 4.595924, 10.126216], [1.371383, 2.008369, 13.528216], [0.31, 3.846739, 14.914112], [-0.751383, 2.008369, 16.520991], [4.555533, 0.17, 13.528216], [3.49415, 2.008369, 14.914112], [2.432766, 0.17, 16.520991], [-1.812766, 3.846739, 13.528216], [0.31, 0.17, 14.914112], [2.432767, 3.846739, 16.520991]]}, "relaxed": {"symbols": ["S", "W", "S", "S", "W", "S", "S", "W", "S", "S", "W", "S", "S", "Hf", "Se", "S", "Hf", "Se", "S", "Hf", "Se"], "cell": [[6.368299, 0.0, 0.0], [-3.184149, 5.515108, 0.0], [0.0, 0.0, 23.477166]], "positions": [[-0.00025, 1.838378, 7.000643], [-0.000471, 0.000297, 8.560521], [-0.002465, 1.838724, 10.121941], [-1.592079, 4.596199, 7.0], [-1.592488, 2.758009, 8.560768], [-1.590996, 4.598814, 10.116703], [3.184176, 1.838416, 7.000756], [3.185043, 0.000516, 8.560489], [3.18474, 1.838806, 10.123776], [1.592109, 4.595826, 7.000347], [1.591893, 2.756555, 8.560996], [1.592669, 4.592567, 10.119629], [1.371899, 2.008796, 13.475448], [0.309803, 3.846379, 14.866356], [-0.750598, 2.008041, 16.477166], [4.555406, 0.171938, 13.476979], [3.494438, 2.00862, 14.866292], [2.433039, 0.169815, 16.476659], [-1.813353, 3.844132, 13.479599], [0.309742, 0.170173, 14.865867], [2.432643, 3.846608, 16.476837]]}}, "notes_on_the_results": {"warnings": ["One barrier is too near zero for this method to settle the type of alignment."]}, "run_times": ["r²SCAN+rVV10 relaxation of a free sheet in VASP, on 10×10 k-points (3 atoms): 177 s on 16 vCPUs (AMD EPYC).", "r²SCAN and HSE06 bands of a free sheet in VASP, on 18×18 k-points (3 atoms): 328 s on 16 vCPUs (AMD EPYC).", "r²SCAN bands of a free sheet with spin–orbit coupling in VASP, on 36×36 k-points (3 atoms): 400 s on 16 vCPUs (AMD EPYC).", "r²SCAN+rVV10 relaxation of a free sheet in VASP, on 9×9 k-points (3 atoms): 1,118 s on 16 vCPUs (AMD EPYC).", "r²SCAN and HSE06 bands of a free sheet in VASP, on 12×12 k-points (3 atoms): 145 s on 16 vCPUs (Intel Xeon).", "r²SCAN bands of a free sheet with spin–orbit coupling in VASP, on 24×24 k-points (3 atoms): 318 s on 16 vCPUs (Intel Xeon).", "r²SCAN+rVV10 search for the stack's spacing in VASP, on 4×4 k-points (21 atoms): 400 s on 16 vCPUs (Intel Xeon).", "r²SCAN+rVV10 relaxation of the stack in VASP, on 4×4 k-points (21 atoms): 429 s on 16 vCPUs (Intel Xeon).", "r²SCAN+rVV10 energy and dipole of the stack in VASP, on 4×4 k-points (21 atoms): 250 s on 16 vCPUs (AMD EPYC).", "r²SCAN+rVV10 energy and dipole of the stack's lower sheet in VASP, on 4×4 k-points (12 atoms): 136 s on 16 vCPUs (AMD EPYC).", "r²SCAN+rVV10 energy and dipole of the stack's upper sheet in VASP, on 4×4 k-points (9 atoms): 254 s on 16 vCPUs (Intel Xeon)."]}